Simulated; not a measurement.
{"formula": "CrCoB", "space_group": "Pnma", "property": "orbital make-up of the electronic states", "method": {"name": "r²SCAN, with Löwdin's projections of the states", "program": "our DFT code", "known_error": "In our tests on 61 crystals, our DFT code and VASP agreed within 0.05 eV on a centre and 1 point on a share nine times in ten, but another choice of orbitals often changes a share by 10 to 60% of itself, and typically moves a centre by 0.1 eV, or by 0.3 for an early metal's d and 0.7 for a metal's p."}, "notes": ["Our DFT code projects the states on free atoms' orbitals, made orthogonal by Löwdin's method, and our own script averages over energy, so counts and shares are approximate.", "A shell's centre is the mean energy of the middle 80% of its filled states, over all its element's atoms, and its marks are the means around their 10% and 90% points. Its count includes its share of the bonds, so a formally empty shell has one too.", "Energies are from the Fermi level, and states are counted down to −12 eV, or −17 for Cr 3d and B 2p. A shell may have gaps between its marks, so its centre is a mean and needn't be a level. Weight in a distant band can pull a mark far out, and the centre too.", "Densities of states are of both spins, and are converged to about 5%, except beside narrow peaks and in dips. Those at the Fermi level are averaged over about 0.1 eV, so beside a steep edge they take in its tail.", "The rest of the states lies in shells that aren't named, such as most elements' outer s, or in no orbital, as between the atoms. Most metals' empty p shells aren't projected on, so their neighbours' counts and shares take in part of that weight.", "The remaining notes are on the crystal's structure and ground state.", "r²SCAN puts the magnetic metals Cr, Fe and Co too low in energy beside many of their compounds, so one that has been made can seem unstable, most of all where that element is among its competing phases.", "r²SCAN can give a metal moments that are too large, or that the real one lacks, and can choose the wrong order."], "caution": "The crystal's structure or ground state is in some doubt; see the notes after the results.", "values": {"filled_shells": {"Cr 3d": {"electrons_per_atom": 5.0, "centre_eV": -2.3, "lower_mark_eV": -5.6, "upper_mark_eV": -0.4}, "Co 3d": {"electrons_per_atom": 7.8, "centre_eV": -2.31, "lower_mark_eV": -4.8, "upper_mark_eV": -0.6}, "B 2p": {"electrons_per_atom": 2.7, "centre_eV": -4.02, "lower_mark_eV": -6.3, "upper_mark_eV": -1.4}}, "states_at_the_fermi_level_per_eV_per_atom": 0.48, "mean_states_per_eV_per_atom_in_ranges_from_the_fermi_level": {"−1.5 to 0 eV": 1.08, "−0.3 to 0 eV": 0.75, "0 to 0.3 eV": 0.5, "0 to 1.5 eV": 0.61}, "shares_at_the_fermi_level_percent": {"Cr 3d": 48, "Co 3d": 37, "B 2p": 9, "the rest": 6}, "states_at_the_fermi_level_per_eV_per_atom_of_its_element": {"Cr 3d": 0.69, "Co 3d": 0.52, "B 2p": 0.13}}, "structure": {"cell": {"a": 5.461, "b": 3.202, "c": 6.321}, "sites": [["Cr", "4c", 0.024, 0.25, 0.174], ["Co", "4c", 0.1522, 0.25, 0.5558], ["B", "4c", 0.2761, 0.25, 0.8729]], "relaxed_in": "r²SCAN", "starting_structure": "a calculated one from the Open Quantum Materials Database"}, "ground_state": {"method": "r²SCAN", "program": "our DFT code", "energy_above_hull_meV_per_atom": 60, "magnetic_order": "antiferromagnetic"}, "notes_on_the_results": {"notes": ["Within 1.5 eV of the Fermi level the density of states, per eV and atom and averaged over about 0.1 eV, is highest (1.43) at −0.95 eV. It stays above half of that from −2.98 to −0.12 eV, which reaches beyond those 1.5 eV. Within 1.5 eV of the Fermi level it is lowest (0.26) at +0.40 eV.", "The remaining notes are on the crystal's structure and ground state.", "Learned potentials relaxed some other structures of this formula and put them higher, and DFT didn't calculate them, so one may still be lower.", "In its magnetic order, a distortion strains the crystal by up to 0.5%, which is averaged out in the structure that is given."]}, "run_times": {"this_property": ["Our DFT code, r²SCAN single point with density of states (24 atoms, 252 k-points, 1,320-point k-mesh for the density of states, spin-polarised): 4.5 min on 16 vCPUs (AMD EPYC)."]}}